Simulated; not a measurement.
{"formula": "Be2(BO3)Cl", "space_group": "R-3c", "property": "spin–orbit splittings at the band edges", "method": {"name": "r²SCAN with spin–orbit coupling", "program": "dft", "known_error": "In our tests on 11 semiconductors with no atom heavier than tellurium, r²SCAN's split-off energies were typically 5% under the measured ones (in Carrier and Wei, arXiv:cond-mat/0403409), while its gaps are usually too narrow, and its spin splittings have had only one test against measurement (Sakano et al., arXiv:1205.3005)."}, "notes": ["The bands, and so the gap, were made self-consistent with spin–orbit coupling, with no atom moved.", "The crystal has an inversion, which with time reversal keeps every level twofold, so no band's spins are split.", "The remaining notes are on the crystal's structure and ground state.", "The gap in r²SCAN is typically 20 to 30% too narrow, by our tests."], "values": {"r²SCAN_gap_without_the_coupling_eV": 6.54, "r²SCAN_gap_with_the_coupling_eV": 6.5, "valence_top_at": "Γ", "conduction_bottom_at": "Γ", "valence_spin_splitting_meV": 0, "valence_spin_splitting_coefficient_α_eV_Å": 0, "conduction_spin_splitting_meV": 0, "conduction_spin_splitting_coefficient_α_eV_Å": 0}, "structure": {"cell": {"a": 4.432, "c": 31.105}, "sites": [["Be", "12c", 0, 0, 0.0684], ["B", "6a", 0, 0, 0.25], ["O", "18e", 0.3092, 0, 0.25], ["Cl", "6b", 0, 0, 0]], "relaxed_in": "r²SCAN", "starting_structure": "a calculated one, made by putting other elements into a structure from the Materials Project or the Crystallography Open Database and relaxing it with the learned potential PET-OMat"}, "ground_state": {"method": "r²SCAN", "program": "dft", "energy_above_hull_meV_per_atom": 0, "magnetic_order": "none"}, "notes_on_the_results": {"notes": ["Without the coupling, neither edge is a threefold level that lies clear of the other bands, so no split-off energy is given."]}, "run_times": {"this_property": ["r²SCAN+SOC single point with band energies (14 atoms, 50 k-points, with a search for the band edges over many further k-points): 7 s on 16 vCPUs (AMD EPYC)."]}}